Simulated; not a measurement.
{"formula": "C12H12N4O3", "space_group": "P-1", "property": "band gap under pressure", "method": {"name": "r²SCAN+rVV10, from cells of slightly less and more volume with the shape and atoms relaxed, at 0 K", "program": "dft", "known_error": "In our tests of r²SCAN on nine mostly stiff crystals without moments, the gap's dE/d ln V was on average 1.0 eV from the measured one and its dE/dP 7 meV per GPa, though a soft crystal's error per GPa can be many times that."}, "notes": ["Its molecules, chains or layers are only weakly bound to one another, so the modulus, and any slope per GPa, is rough.", "The remaining notes are on the crystal's structure and ground state.", "In a crystal of molecules, the gap in r²SCAN+rVV10 was typically 35 to 45% narrower than by G₀W₀ in our tests."], "caution": "Some of these results are doubtful; see the notes after them.", "values": {"gap_slope_with_pressure_meV_per_GPa": -74.6, "gap_slope_with_log_volume_eV": 1.13, "least_direct_gap_slope_with_log_volume_eV": 0.98, "hydrostatic_bulk_modulus_GPa": 15.1}, "structure": {"cell": {"a": 7.827, "b": 8.112, "c": 9.012, "alpha": 95.66, "beta": 100.22, "gamma": 100.52}, "sites": [["C", "2i", 0.0087, 0.0096, 0.196], ["C", "2i", 0.0104, 0.7158, 0.7538], ["C", "2i", 0.0829, 0.292, 0.394], ["C", "2i", 0.0676, 0.5611, 0.8037], ["C", "2i", 0.1029, 0.0169, 0.3438], ["C", "2i", 0.341, 0.4846, 0.1279], ["C", "2i", 0.3864, 0.1875, 0.131], ["C", "2i", 0.385, 0.7114, 0.5865], ["C", "2i", 0.4214, 0.3562, 0.1981], ["C", "2i", 0.421, 0.8793, 0.6522], ["C", "2i", 0.465, 0.07, 0.2056], ["C", "2i", 0.4628, 0.5935, 0.6604], ["H", "2i", 0.0173, 0.1058, 0.8833], ["H", "2i", 0.1094, 0.4064, 0.4745], ["H", "2i", 0.1475, 0.906, 0.381], ["H", "2i", 0.2216, 0.7079, 0.9989], ["H", "2i", 0.2559, 0.2998, 0.8097], ["H", "2i", 0.243, 0.2015, 0.6449], ["H", "2i", 0.2987, 0.1456, 0.0214], ["H", "2i", 0.2955, 0.6728, 0.4767], ["H", "2i", 0.365, 0.6085, 0.1958], ["H", "2i", 0.3637, 0.9731, 0.5941], ["H", "2i", 0.4352, 0.4622, 0.6106], ["H", "2i", 0.4758, 0.1484, 0.8159], ["O", "2i", 0.0149, 0.4217, 0.7255], ["O", "2i", 0.3121, 0.227, 0.7498], ["O", "2i", 0.4259, 0.9068, 0.1406], ["N", "2i", 0.0492, 0.8576, 0.8528], ["N", "2i", 0.1385, 0.1574, 0.4432], ["N", "2i", 0.1798, 0.588, 0.9408], ["N", "2i", 0.2448, 0.4555, 0.9928]], "relaxed_in": "r²SCAN+rVV10", "starting_structure": "a measured one from the Crystallography Open Database"}, "ground_state": {"method": "r²SCAN+rVV10", "program": "dft", "energy_above_hull_meV_per_atom": 246, "band_gap_eV": 2.07, "magnetic_order": "none"}, "notes_on_the_results": {"notes": ["With 2% less and more volume (steps of 0.02 in ln V), and the shape and atoms relaxed, the pressure changes by +0.33 and −0.28 GPa, which is a bulk modulus of 15.1 GPa. Each 1% of volume changes a by 0.43%, b by 0.18% and c by 0.42%, and the angles too.", "The r²SCAN+rVV10 gap changes by −23 meV when squeezed and by +22 meV when stretched, so dE/d ln V is 1.13 eV and dE/dP is −74.6 meV per GPa.", "The least direct gap changes by −20 meV when squeezed and by +19 meV when stretched, so its dE/d ln V is 0.98 eV and its dE/dP is −64.7 meV per GPa.", "A slope of under 1 eV in the volume is within the method's error, so even its sign is unsure.", "The remaining notes are on the crystal's structure and ground state.", "Its volume ends 7% smaller than in the measured structure from which it began. The calculation leaves out thermal and zero-point expansion."]}, "run_times": {"this_property": ["r²SCAN+rVV10 relaxation in a fixed cell, 11 runs (62 atoms, 75 k-points): from 23 s (1 step) to 3.4 min (11 steps) on 16 vCPUs (Intel Xeon), summing to 23 min.", "r²SCAN+rVV10 single point with band energies, 3 runs (62 atoms, 18 k-points, bands at 43 k-points): 19 to 77 s each on 16 vCPUs (Intel Xeon), summing to 2.0 min.", "Together these used 6.7 vCPU-hours."]}}